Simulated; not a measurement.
{"property": "formation energy and charge levels of a defect in a 2D semiconductor or insulator", "host": "monolayer GaSe (GaSe type)", "formula": "GaSe", "defect": "Sn on a site of Ga beside an adatom of H", "symbol": "Sn_Ga–H_ad", "series": ["Atoms on a site of Ga, beside an adatom of H, in monolayer GaSe, with what is put in changing", "Monolayers with Sn on the site of a cation beside H as an adatom, with the host changing"], "method": "Plane-wave PAW DFT in our DFT code, on a free-standing monolayer that repeats only in its plane, with no symmetry and no vibrations. r²SCAN+rVV10 made 110 rough relaxations in a cell of 48 sites at one k-point, from different sites, remade bonds, random moves and net spins, and from the lowest neutral shapes among 120 relaxations in a learned potential. The search had no starts from the learned potential PET-MAD. In 3,051 other cases its starts gave a neutral form over 0.1 eV (4% of a typical gap) below the other first starts' in 1.0%, and such a form of another defect in 2.4%. That test covered only neutral states. r²SCAN+rVV10 relaxed the lowest few at each charge in the main cell of 144 sites at Γ, and HSE06, which has no dispersion here, relaxed the lowest few of those, and each charge's shape at the next. r²SCAN+rVV10 also tried HSE06's lowest. rev-vdW-DF2 relaxed only r²SCAN+rVV10's lowest, or failing that HSE06's. Each of these three functionals has its own lattice, which is held. Forces were brought under 0.025 eV/Å. The charges from −2 to +2 were tried. The screened hybrid is a single point on HSE06's structure. It is r²SCAN with a share of exact exchange that follows the sheet's calculated screening, from 13% at short range to 100% at long range. Spin–orbit coupling is only in the values that name it, which are single points with any moment along the normal. Each listed charge's lowest state in the main cell was tested by our DFT code's search for lower electronic states. A charged cell is corrected to a lone defect by our own form of the dielectric-slab correction (after Komsa and others, Phys. Rev. X 4, 031044), with r²SCAN+rVV10's static polarisabilities and the far atoms' potentials.", "lab_check_and_known_error": "This kind missed its lab check for levels, sites and ionisation energies, and passed it for the type of doping. The levels were measured by tunnelling in Mo and W dichalcogenides on substrates, while these sheets are free, and are themselves uncertain by 0.1 to 0.35 eV. With spin–orbit shifts added, HSE06's one-electron levels missed 21 measured depths by 0.30 eV on average (14% of the gap, against a mark of 10%), mostly by being shallower, and ordered 87% of clearly different pairs rightly. Its charge transition levels missed 12 by 0.29 eV (15%), the screened hybrid's by 0.27 (14%), and both ordered only 55% rightly. HSE06 had the measured type of doping in 24 of 26 cases, and the site, shape or spin in 10 of 14, some of them measured on thicker crystals, and two hosts' ionisation energies missed by 3% on average. Before doubtful measurements were set aside those were 25 of 29, 10 of 15 and, for three hosts, 6%. No formation energy was checked against a measurement. In r²SCAN+rVV10, and mostly in Mo and W dichalcogenides, a cell about twice as large moved formation energies and levels by 0.02 eV on average (under 1% of the mean energy or gap), though a shallow carrier's can move by 0.2. In that functional VASP repeated 49 formation energies to 0.02 eV on average (0.7% of their mean size), and 99 levels to under 0.01 eV (0.3% of the gap). In 59 cases from across this kind, a search with three times the starts found an HSE06 state that was over 0.1 eV lower (4% of a typical gap) at 10 of 195 charges, by up to 0.85 eV, though at none in a Mo or W dichalcogenide.", "definitions": "A defect counts as named while its guests stay near their sites and no other atom leaves its own by most of a bond. Other defects of the same atoms, such as swaps, weren't searched in full. Charge transition levels are thermodynamic, between the lowest shapes and spins found at each charge, and include the weakly screened energy of charging a sheet in vacuum. Of the band gaps, only the screened hybrid's and G₀W₀'s have that energy too, so a level just beyond another method's edge (a negative depth) can be inside a free sheet's gap. The screened hybrid's depths can be a few tenths of an eV too large, as its gap is mostly wider than G₀W₀'s and lacks spin–orbit coupling. A substrate or a dielectric would narrow the gap, and make donors and acceptors shallower. A carrier spreads over the cell if its mean weight on the outer half of the atoms is over 60% of that on all. A charge that is only such a carrier isn't counted, and a method that doesn't hold a charge has no value for its levels. A defect that is positive at mid-gap acts as a donor, and one that is negative as an acceptor, while a neutral one may still be a deep trap. There two charges are given where a level lies within 0.1 eV, and a neutral defect's spread carrier counts as given up. The screening length is 2π times the in-plane polarisability. One-electron levels are Kohn–Sham eigenvalues above that method's valence band, aligned by the far atoms with no charge correction. They're among the ten bands on either side of the last filled one, less those that spread over the cell. Without spin or spin–orbit coupling each holds two electrons. HSE06's solid reservoirs have r²SCAN+rVV10's cells, which are scaled to its own minimum unless they hold layers, chains or molecules. In a limit that is rich in one of the host's elements, the monolayer sets the other's, and no further compound is considered. A method in which the monolayer is unstable against its elements has no such limits. Heights count from the bent sheet, and nearest atoms are in Å from the defect's middle, with z along the normal. Moments are Hirshfeld's. A small v is a vacancy.", "notes": ["In the screened hybrid the charge -2 is stable over less than 0.15 eV, which is within the method's error."], "host_values": {"lattice_constants_Å": {"HSE06": [3.776], "r²SCAN+rVV10": [3.751], "rev-vdW-DF2": [3.793]}, "bonds_in_HSE06_Å": {"Ga–Ga": [2.46], "Ga–Se": [2.47]}, "band_gap_eV": {"HSE06": 2.85, "screened hybrid": 3.74, "r²SCAN+rVV10": 2.59, "rev-vdW-DF2": 1.86, "r²SCAN+rVV10 with spin–orbit coupling": 2.57, "G₀W₀ from r²SCAN, on HSE06's structure": 3.68}, "valence_band_from_the_vacuum_eV": {"HSE06": -6.31, "screened hybrid": -6.79, "r²SCAN+rVV10": -6.08, "rev-vdW-DF2": -6.02, "r²SCAN+rVV10 with spin–orbit coupling": -6.06}, "static_screening_length_in_r²SCAN+rVV10_Å": 37.5, "carriers_trapped_by_the_perfect_sheet": {"about": "In the same cells and methods, the sheet with no defect was searched for a pair of holes or of electrons that traps itself, from joined atoms and broken bonds, and in HSE06 for a single carrier, from a few distortions. A positive depth means that they are lower trapped than in the band, and a negative one that the state is metastable. No barrier to trapping was calculated, and none of this was checked against a measurement.", "states": [{"carriers": "two electrons", "structure_in_HSE06": "One Ga lies 0.44 Å inwards and 0.91 Å sideways from a site of Ga, with 2 Ga at 2.42 and 2.65 Å and 2 Se at 2.49 Å. From it, that site's other neighbours are 1 Se at 3.48 Å. One Ga lies 0.45 Å inwards and 0.92 Å sideways from a site of Ga, with 2 Ga at 2.42 and 2.65 Å and 2 Se at 2.48 and 2.50 Å. From it, that site's other neighbours are 1 Se at 3.50 Å. Those two sites are 4.51 Å apart.", "transition": "(0/-2)", "below_the_conduction_band_eV": {"HSE06": -0.55, "screened hybrid": -0.11, "r²SCAN+rVV10": -0.57}}, {"carriers": "a hole", "structure_in_HSE06": "No bond is made or broken. The largest moment is 0.08 μB, on Se.", "transition": "(+1/0)", "above_the_valence_band_eV": {"HSE06": -0.27, "screened hybrid": 0.17}}, {"carriers": "two holes", "structure_in_HSE06": "Of the host's atoms, these have drawn apart: Ga–Ga from 2.46 to 4.26 Å.", "transition": "(+2/0)", "above_the_valence_band_eV": {"HSE06": -0.57, "screened hybrid": -0.21, "r²SCAN+rVV10": -0.91}}]}, "formation_energy_eV_per_formula_unit": {"HSE06": -1.42, "r²SCAN+rVV10": -1.26, "rev-vdW-DF2": -1.06}}, "formation_energy_when_neutral_eV": {"from α-Sn, H₂ gas and solid Ga (Cmce)": {"HSE06": 1.65, "r²SCAN+rVV10": 1.59, "rev-vdW-DF2": 1.38}, "on the two limits": "They are lower bounds, since a guest's own compounds with the host's elements may form first, which can raise them by several eV.", "Ga-rich, with Sn from α-Sn and H from H₂ gas": {"HSE06": 1.65, "r²SCAN+rVV10": 1.59, "rev-vdW-DF2": 1.38}, "Se-rich, with Sn from α-Sn and H from H₂ gas": {"HSE06": 0.23, "r²SCAN+rVV10": 0.33, "rev-vdW-DF2": 0.32}}, "energy_to_part_it_into_its_two_neutral_defects_eV": {"HSE06": 2.22, "r²SCAN+rVV10": 2.16, "rev-vdW-DF2": 1.96}, "charge_with_the_Fermi_level_at_mid_gap": {"HSE06": "0", "screened hybrid": "0", "r²SCAN+rVV10": "0", "rev-vdW-DF2": "0"}, "charges_stable_within_the_gap": {"HSE06": [2, 0], "screened hybrid": [2, 0, -1, -2]}, "charge_transition_levels": [{"transition": "(+2/+1)", "caution": "Some of these results are doubtful; see the notes after them.", "from_the_vacuum_eV": {"HSE06": -5.88, "screened hybrid": -6.0, "r²SCAN+rVV10": -5.97, "rev-vdW-DF2": -6.04, "r²SCAN+rVV10 with spin–orbit coupling": -5.97}, "above_the_valence_band_eV": {"HSE06": 0.43, "screened hybrid": 0.8, "r²SCAN+rVV10": 0.11, "rev-vdW-DF2": -0.02, "r²SCAN+rVV10 with spin–orbit coupling": 0.09}, "below_the_conduction_band_eV": {"HSE06": 2.42, "screened hybrid": 2.94, "r²SCAN+rVV10": 2.48, "rev-vdW-DF2": 1.88, "r²SCAN+rVV10 with spin–orbit coupling": 2.48}, "notes_on_the_results": {"caution": ["At the charge +2 the same atoms were 0.5 eV lower as another defect, in r²SCAN+rVV10's rough search, which isn't counted. In HSE06 the charge +1 is never the lowest (negative U)."]}}, {"transition": "(+1/0)", "from_the_vacuum_eV": {"HSE06": -6.27, "screened hybrid": -6.34, "r²SCAN+rVV10": -6.29, "rev-vdW-DF2": -6.35, "r²SCAN+rVV10 with spin–orbit coupling": -6.28}, "above_the_valence_band_eV": {"HSE06": 0.05, "screened hybrid": 0.46, "r²SCAN+rVV10": -0.21, "rev-vdW-DF2": -0.33, "r²SCAN+rVV10 with spin–orbit coupling": -0.22}, "below_the_conduction_band_eV": {"HSE06": 2.8, "screened hybrid": 3.28, "r²SCAN+rVV10": 2.8, "rev-vdW-DF2": 2.19, "r²SCAN+rVV10 with spin–orbit coupling": 2.79}, "notes_on_the_results": {"caution": ["In HSE06 the charge +1 is never the lowest (negative U)."]}}, {"transition": "(0/-1)", "from_the_vacuum_eV": {"HSE06": -3.36, "screened hybrid": -3.39, "r²SCAN+rVV10": -3.39, "r²SCAN+rVV10 with spin–orbit coupling": -3.39}, "above_the_valence_band_eV": {"HSE06": 2.96, "screened hybrid": 3.4, "r²SCAN+rVV10": 2.69, "r²SCAN+rVV10 with spin–orbit coupling": 2.67}, "below_the_conduction_band_eV": {"HSE06": -0.11, "screened hybrid": 0.33, "r²SCAN+rVV10": -0.1, "r²SCAN+rVV10 with spin–orbit coupling": -0.1}}, {"transition": "(-1/-2)", "from_the_vacuum_eV": {"HSE06": -3.12, "screened hybrid": -3.15, "r²SCAN+rVV10": -3.11, "r²SCAN+rVV10 with spin–orbit coupling": -3.11}, "above_the_valence_band_eV": {"HSE06": 3.19, "screened hybrid": 3.64, "r²SCAN+rVV10": 2.97, "r²SCAN+rVV10 with spin–orbit coupling": 2.95}, "below_the_conduction_band_eV": {"HSE06": -0.34, "screened hybrid": 0.1, "r²SCAN+rVV10": -0.38, "r²SCAN+rVV10 with spin–orbit coupling": -0.38}}, {"transition": "(+2/0)", "caution": "Some of these results are doubtful; see the notes after them.", "from_the_vacuum_eV": {"HSE06": -6.07, "screened hybrid": -6.17, "r²SCAN+rVV10": -6.13, "rev-vdW-DF2": -6.19, "r²SCAN+rVV10 with spin–orbit coupling": -6.12}, "above_the_valence_band_eV": {"HSE06": 0.24, "screened hybrid": 0.63, "r²SCAN+rVV10": -0.05, "rev-vdW-DF2": -0.18, "r²SCAN+rVV10 with spin–orbit coupling": -0.07}, "below_the_conduction_band_eV": {"HSE06": 2.61, "screened hybrid": 3.11, "r²SCAN+rVV10": 2.64, "rev-vdW-DF2": 2.04, "r²SCAN+rVV10 with spin–orbit coupling": 2.64}, "notes_on_the_results": {"caution": ["At the charge +2 the same atoms were 0.5 eV lower as another defect, in r²SCAN+rVV10's rough search, which isn't counted."]}}], "agreement_of_the_methods": "HSE06, r²SCAN+rVV10 and rev-vdW-DF2 agree on the sign of the formation energy from the elements, and span 0.27 eV, or 16% of the largest. HSE06, screened hybrid, r²SCAN+rVV10 and rev-vdW-DF2 agree on its charge at mid-gap. From the vacuum, the 4 functionals' (+2/+1) levels span 0.16 eV, or 6% of HSE06's gap. From the vacuum, the 4 functionals' (+1/0) levels span 0.08 eV, or 3% of HSE06's gap. From the vacuum, the 3 functionals' (0/-1) levels span 0.03 eV, or 1% of HSE06's gap. From the vacuum, the 3 functionals' (-1/-2) levels span 0.04 eV, or 1% of HSE06's gap. From the vacuum, the 4 functionals' (+2/0) levels span 0.12 eV, or 4% of HSE06's gap.", "states": [{"charge": 2, "method": "HSE06", "net_spin_μB": 0, "structure": "One Sn lies 0.05 Å sideways from a site of Ga, with 3 Se at 2.56 (×2) and 2.58 Å and 1 Ga at 2.66 Å. One H lies 1.14 Å beyond the sheet's outer plane of atoms, in line with a site of Se along the normal, with 1 Se at 1.47 Å. The Sn and the H are 5.24 Å apart.", "Bader_charges_e": ["Sn +0.90", "H +0.01"], "one_electron_levels_in_the_gap_eV": {"HSE06": ["2.36: empty, 52% on Se, 31% on Ga, 16% on Sn", "2.40: empty, 47% on Ga, 39% on Se, 10% on Sn", "2.69: empty, 46% on Ga, 40% on Se, 14% on Sn", "2.81: empty, 55% on Ga, 39% on Se, 5% on Sn"], "r²SCAN+rVV10 with spin–orbit coupling": ["1.92 (×2): empty", "1.98 (×2): empty", "2.26 (×2): empty", "2.39 (×2): empty", "2.42 (×2): empty", "2.47 (×4): empty"]}, "charge_correction_eV": 2.97, "nearest_atoms": ["Sn 0.98 0.57 1.24", "H -0.98 -0.57 -3.48", "Se -0.98 -0.56 -2.01", "Se -1.04 -0.60 2.36", "Se 0.94 2.83 2.44", "Se 2.92 -0.60 2.44", "Ga 1.14 0.66 -1.41", "Ga -0.95 -3.04 -1.16", "Ga -3.11 0.70 -1.16", "Ga 4.79 0.56 1.23", "Ga 2.88 3.87 1.22"], "next_states_found": [{"higher_by_eV": {"HSE06": 0.15}, "net_spin_μB": 0, "structure": "One Sn lies 0.09 Å inwards and 0.26 Å sideways from a site of Ga, with 3 Se at 2.55 (×2) and 2.68 Å and 1 Ga at 2.69 Å. One H lies 1.16 Å beyond the sheet's outer plane of atoms, in line with a site of Se along the normal, with 1 Se at 1.47 Å. The Sn and the H are 3.36 Å apart."}]}, {"charge": 1, "method": "HSE06", "net_spin_μB": 1, "structure": "One Sn lies 0.15 Å inwards from a site of Ga, with 3 Se at 2.59 (×2) and 3.07 Å and 1 Ga at 2.68 Å. One H lies 1.28 Å beyond the sheet's outer plane of atoms, leaning from its nearest atom, with 1 Se at 1.50 Å. The Sn and the H are 4.57 Å apart.", "largest_moments_μB": ["Sn 0.42", "Ga 0.10", "Se 0.09", "H 0.07", "Se 0.06", "Se 0.06"], "Bader_charges_e": ["Sn +0.63", "H -0.04"], "one_electron_levels_in_the_gap_eV": {"HSE06": ["0.31: up, filled, 40% on Se, 33% on Sn, 21% on Ga, 6% on H", "2.72: up, empty, 50% on Se, 40% on Ga, 10% on Sn", "2.77: up, empty, 45% on Ga, 38% on Se, 16% on Sn", "1.45: down, empty, 35% on Sn, 34% on Se, 24% on Ga, 7% on H", "2.84: down, empty, 49% on Ga, 39% on Se, 12% on Sn"], "r²SCAN+rVV10 with spin–orbit coupling": ["0.23: filled", "1.04: empty", "2.33 (×2): empty", "2.42 (×2): empty"]}, "charge_correction_eV": 0.75, "nearest_atoms": ["Sn 1.61 0.93 1.07", "H -1.61 -0.93 3.72", "Se -0.61 -0.35 2.76", "Se 1.61 3.16 2.38", "Se 3.54 -0.19 2.39", "Ga 1.66 0.96 -1.61", "Se -2.27 -3.54 2.42", "Se -4.20 -0.19 2.42", "Ga -0.38 -2.43 1.34", "Ga -2.29 0.89 1.34", "Ga 5.41 0.93 1.18", "Ga 3.51 4.22 1.17", "Ga 3.47 -2.39 1.23", "Ga -0.34 4.21 1.23", "Ga -4.15 -2.39 1.27"], "next_states_found": [{"higher_by_eV": {"HSE06": 0.15}, "net_spin_μB": 1, "structure": "One Ga lies 1.94 Å outwards from a site of Ga, with 1 H at 1.54 Å and 3 Se at 2.43 and 2.46 (×2) Å. One Sn lies 0.53 Å inwards and 0.09 Å sideways from a site of Ga, with 3 Se at 2.67 (×2) and 2.69 Å. One H lies 2.30 Å beyond the sheet's outer plane of atoms, leaning from its nearest atom, with 1 Ga at 1.54 Å. The two sites are 2.46 Å apart, one above the other. The Sn and the H are 5.38 Å apart."}, {"higher_by_eV": {"HSE06": 0.33}, "net_spin_μB": 1, "structure": "One Sn lies 0.12 Å sideways from a site of Ga, with 3 Se at 2.62 (×2) and 2.74 Å and 1 Ga at 2.71 Å. One H lies 1.14 Å beyond the sheet's outer plane of atoms, in line with a site of Se along the normal, with 1 Se at 1.47 Å. The sheet bends by 0.2 Å across the cell. The Sn and the H are 5.13 Å apart."}]}, {"charge": 0, "method": "HSE06", "net_spin_μB": 0, "structure": "One Ga lies 1.86 Å outwards from a site of Ga, with 1 H at 1.55 Å and 3 Se at 2.45 Å. One Sn lies 0.43 Å inwards from a site of Ga, with 3 Se at 2.71 Å. One H lies 2.27 Å beyond the sheet's outer plane of atoms, in line with a site of Ga along the normal, with 1 Ga at 1.55 Å. The two sites are 2.46 Å apart, one above the other. The Sn and the H are 5.45 Å apart.", "Bader_charges_e": ["Ga +1.15", "Sn +0.84", "H -0.33"], "one_electron_levels_in_the_gap_eV": {"HSE06": [], "r²SCAN+rVV10 with spin–orbit coupling": ["2.54 (×2): empty"]}, "nearest_atoms": ["Ga 0.00 0.00 -3.13", "Sn 0.00 0.00 0.77", "H 0.00 0.00 -4.68", "Se 0.00 2.38 -2.54", "Se 2.06 -1.19 -2.54", "Se -2.06 -1.19 -2.54", "Se 0.00 2.18 2.37", "Se -1.89 -1.10 2.37", "Se 1.89 -1.10 2.38", "Ga 1.90 -3.26 1.22", "Ga 3.77 -0.01 1.22", "Ga 3.77 0.02 -1.25", "Ga -1.88 3.27 1.22", "Ga 1.88 3.27 1.22", "Ga -1.90 -3.26 1.22", "Ga -3.77 -0.01 1.22", "Ga 1.87 -3.28 -1.25", "Ga -3.77 0.02 -1.25", "Ga -1.90 3.26 -1.25", "Ga 1.90 3.26 -1.25", "Ga -1.87 -3.28 -1.25"], "next_states_found": [{"higher_by_eV": {"HSE06": 0.59}, "net_spin_μB": 0, "structure": "One Sn lies 0.07 Å inwards and 0.23 Å sideways from a site of Ga, with 1 Ga at 2.63 Å and 3 Se at 2.66 (×2) and 3.10 Å. One H lies 1.30 Å beyond the sheet's outer plane of atoms, leaning from its nearest atom, with 1 Se at 1.50 Å. The sheet bends by 0.2 Å across the cell. The Sn and the H are 4.61 Å apart."}]}, {"charge": -1, "method": "HSE06", "net_spin_μB": 1, "structure": "One Ga lies 1.88 Å outwards from a site of Ga, with 1 H at 1.56 Å and 3 Se at 2.44 and 2.46 (×2) Å. One Sn lies 0.68 Å inwards and 0.45 Å sideways from a site of Ga, with 2 Se at 2.74 Å. From it, that site's other neighbours are 1 Se at 3.25 Å. One H lies 2.29 Å beyond the sheet's outer plane of atoms, in line with a site of Ga along the normal, with 1 Ga at 1.56 Å. The two sites are 2.46 Å apart, one above the other. The Sn and the H are 5.24 Å apart.", "largest_moments_μB": ["Sn 0.39", "Se 0.10", "Ga 0.06", "Ga 0.06", "Ga 0.05"], "Bader_charges_e": ["Ga +1.14", "Sn +0.57", "H -0.35"], "one_electron_levels_in_the_gap_eV": {"HSE06": ["0.02: up, filled, 64% on Se, 36% on Ga", "0.07: up, filled, 65% on Se, 33% on Ga", "2.02: up, filled, 35% on Se, 35% on Sn, 30% on Ga", "0.03 (×2): down, filled, 64% on Se, 34% on Ga", "0.11: down, filled, 66% on Se, 28% on Ga, 5% on Sn"], "r²SCAN+rVV10 with spin–orbit coupling": ["0.02 (×3): filled", "0.06: filled", "0.10: filled", "1.94: filled", "2.53: empty"]}, "charge_correction_eV": 0.74, "nearest_atoms": ["Ga -0.11 -0.07 -3.13", "Sn 0.29 0.17 0.53", "H -0.09 -0.04 -4.69", "Se -2.18 -1.26 -2.60", "Se 1.96 -1.25 -2.56", "Se -0.10 2.32 -2.55", "Se 1.80 -1.16 2.39", "Se -0.10 2.13 2.40", "Se -1.98 -1.15 2.44", "Ga 1.77 3.19 1.25", "Ga 3.65 -0.07 1.25", "Ga -1.98 -3.22 1.25", "Ga -3.77 -0.12 1.25", "Ga 3.61 -0.02 -1.19", "Ga 1.80 3.14 -1.20", "Ga -1.96 -3.30 -1.21", "Ga -3.84 -0.05 -1.21", "Ga -1.95 3.20 1.23", "Ga 1.80 -3.30 1.23", "Ga 1.77 -3.33 -1.23", "Ga -1.99 3.19 -1.23"]}, {"charge": -2, "method": "HSE06", "net_spin_μB": 0, "structure": "One Ga lies 1.92 Å outwards and 0.08 Å sideways from a site of Ga, with 1 H at 1.56 Å and 3 Se at 2.43, 2.45 and 2.50 Å. One Ga lies 0.46 Å inwards and 1.11 Å sideways from a site of Ga, with 1 Ga at 2.43 Å, 2 Se at 2.51 Å and 1 Sn at 2.82 Å. From it, that site's other neighbours are 1 Se at 3.72 Å. One Sn lies 0.71 Å inwards and 0.33 Å sideways from a site of Ga, with 2 Se at 2.74 Å and 1 Ga at 2.82 Å. From it, that site's other neighbours are 1 Se at 3.38 Å. One H lies 2.32 Å beyond the sheet's outer plane of atoms, in line with a site of Ga along the normal, with 1 Ga at 1.56 Å. The Sn and the H are 5.23 Å apart.", "Bader_charges_e": ["Ga +1.13", "Ga +0.44", "Sn +0.61", "H -0.37"], "one_electron_levels_in_the_gap_eV": {"HSE06": ["0.01: filled, 64% on Se, 35% on Ga", "0.07 (×2): filled, 64% on Se, 34% on Ga", "0.24: filled, 73% on Se, 25% on Ga", "1.47: filled, 41% on Ga, 39% on Se, 21% on Sn"], "r²SCAN+rVV10 with spin–orbit coupling": ["0.04 (×2): filled", "0.08 (×4): filled", "0.31 (×2): filled", "1.38 (×2): filled"]}, "charge_correction_eV": 2.93, "nearest_atoms": ["Ga -1.16 -0.17 -3.17", "Ga 1.66 0.38 -0.80", "Sn -0.83 0.04 0.49", "H -1.20 -0.06 -4.73", "Se -1.10 2.07 2.29", "Ga 2.78 -0.20 1.27", "Se 0.94 -1.25 -2.58", "Se 0.75 -1.17 2.38", "Se -3.25 -1.32 -2.63", "Se 2.62 2.09 -2.38", "Se -1.14 2.26 -2.55", "Se 4.58 -1.20 -2.47", "Se -3.12 -1.25 2.61", "Ga 0.76 3.22 -1.27", "Ga 0.78 3.15 1.18", "Ga -3.02 -3.23 1.30", "Ga -4.78 -0.18 1.30", "Ga 4.56 -3.24 -1.28", "Ga 6.34 -0.18 -1.27", "Ga -2.99 -3.31 -1.18", "Ga 0.77 -3.29 1.22", "Ga -4.84 -0.11 -1.18", "Ga 4.50 3.13 -1.21", "Ga 0.75 -3.32 -1.25", "Ga -2.98 3.16 1.20", "Se 2.64 2.09 2.40", "Ga -3.02 3.15 -1.26"]}], "lowest_neutral_shapes_of_the_search": [{"method": "r²SCAN+rVV10, roughly, in the small cell", "above_the_lowest_eV": 0.0, "net_spin_μB": 0, "structure": "One Ga lies 1.87 Å outwards from a site of Ga, with 1 H at 1.55 Å and 3 Se at 2.44 Å. One Sn lies 0.47 Å inwards from a site of Ga, with 3 Se at 2.72 Å. One H lies 2.26 Å beyond the sheet's outer plane of atoms, in line with a site of Ga along the normal, with 1 Ga at 1.55 Å. The two sites are 2.44 Å apart, one above the other. The Sn and the H are 5.39 Å apart."}, {"method": "r²SCAN+rVV10, roughly, in the small cell", "above_the_lowest_eV": 1.05, "net_spin_μB": 0, "structure": "One Se lies 0.80 Å outwards and 0.82 Å sideways from a site of Se, with 1 H at 1.47 Å and 2 Ga at 2.55 Å. One Sn lies 0.18 Å inwards and 0.28 Å sideways from a site of Ga, with 1 Ga at 2.59 Å and 2 Se at 2.69 Å. One H lies 0.93 Å outwards and 0.65 Å sideways from a site of Se, with 1 Se at 1.47 Å. The two sites are 2.45 Å apart. The Sn and the H are 2.62 Å apart."}, {"method": "r²SCAN+rVV10, roughly, in the small cell", "above_the_lowest_eV": 1.06, "net_spin_μB": 0, "structure": "One Sn lies 0.74 Å outwards from a site of Ga, with 1 H at 1.74 Å, 3 Se at 2.64 Å and 1 Ga at 2.81 Å. One H lies 2.49 Å outwards from a site of Ga, with 1 Sn at 1.74 Å. The Sn and the H are 1.74 Å apart."}, {"method": "r²SCAN+rVV10, roughly, in the small cell", "above_the_lowest_eV": 1.07, "net_spin_μB": 0, "structure": "One Sn lies 0.54 Å inwards and 1.14 Å sideways from a site of Ga, with 3 Ga at 2.57 and 3.01 (×2) Å and 2 Se at 2.67 Å. From it, that site's other neighbours are 1 Se at 3.66 Å. One H lies 1.10 Å beyond the sheet's outer plane of atoms, leaning from its nearest atom, with 1 Se at 1.48 Å. The Sn and the H are 5.05 Å apart."}], "run_times": ["r²SCAN+rVV10 single point in our DFT code (48 atoms): 17 s on 4 vCPUs (AMD EPYC).", "r²SCAN+rVV10 rough relaxations of the search, up to eight in turn, in our DFT code, 20 runs (49 atoms): 62 to 3,580 s each on 4 vCPUs (AMD EPYC 9755).", "relaxations with a learned potential, and not DFT (49 atoms): 9 s on one shared H100.", "r²SCAN+rVV10 single point in our DFT code, 7 runs (144 to 145 atoms): 81 to 499 s each on 16 vCPUs (AMD EPYC, AMD EPYC 9755).", "r²SCAN+rVV10 relaxation in our DFT code, 8 runs (145 atoms): 305 to 922 s each on 16 vCPUs (AMD EPYC 9755).", "HSE06 single point in our DFT code (144 atoms): 18 s on one H200.", "HSE06 relaxation in our DFT code, 16 runs (145 atoms): 18 to 82 s each on one H100.", "HSE06 search for a lower electronic state in our DFT code, 5 runs (145 atoms): 64 to 81 s each on one H100.", "r²SCAN+rVV10 search for a lower electronic state in our DFT code, in which at least one calculation stopped for want of memory, 3 runs (145 atoms): 341 to 468 s each on 16 vCPUs (AMD EPYC 9755, Intel Xeon 6975P-C).", "r²SCAN+rVV10 search for a lower electronic state in our DFT code, 3 runs (145 atoms): 18 to 21 s each on one H100.", "screened hybrid single point in our DFT code (144 atoms): 58 s on one H200.", "screened hybrid single point with a search for a lower electronic state in our DFT code, 5 runs (145 atoms): 83 to 232 s each on one H100.", "rev-vdW-DF2 single point in our DFT code (144 atoms): 75 s on 16 vCPUs (AMD EPYC).", "rev-vdW-DF2 relaxation with a search for a lower electronic state in our DFT code, 5 runs (145 atoms): 301 to 1,909 s each on 16 vCPUs (AMD EPYC 9755, Intel Xeon Platinum 8488C).", "r²SCAN+rVV10 spin–orbit single point in our DFT code (144 atoms): 21 s on one H200.", "r²SCAN+rVV10 spin–orbit single point with a search for a lower electronic state in our DFT code, 5 runs (145 atoms): 19 to 68 s each on one H100.", "r²SCAN+rVV10 search for a lower electronic state in our DFT code, 3 runs (145 atoms): 1,008 to 1,081 s each on 16 vCPUs (AMD EPYC 9755)."]}